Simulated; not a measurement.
{"formula": "Rb4MgH6", "space_group": "P4/mnc", "property": "orbital make-up of the electronic states", "method": {"name": "r²SCAN, with Löwdin's projections of the states", "program": "our DFT code", "known_error": "In our tests on 61 crystals, our DFT code and VASP agreed within 0.05 eV on a centre and 1 point on a share nine times in ten, but another choice of orbitals often changes a share by 10 to 60% of itself, and typically moves a centre by 0.1 eV, or by 0.3 for an early metal's d and 0.7 for a metal's p."}, "notes": ["Our DFT code projects the states on free atoms' orbitals, made orthogonal by Löwdin's method, and our own script averages over energy, so counts and shares are approximate.", "A shell's centre is the mean energy of the middle 80% of its filled states, over all its element's atoms, and its marks are the means around their 10% and 90% points. Its count includes its share of the bonds, so a formally empty shell has one too.", "Energies are from the valence-band top, and states are counted down to −12 eV, or −17 for Rb 4p. A shell may have gaps between its marks, so its centre is a mean and needn't be a level. Weight in a distant band can pull a mark far out, and the centre too.", "The shares of the highest filled and the lowest empty state are means over any states that are degenerate with them. Those within 0.3 eV can differ, since a flatter band nearby can outweigh that state.", "These states are calculated without spin–orbit coupling, which would split Rb 4p.", "The remaining notes are on the crystal's structure and ground state.", "The gap in r²SCAN is typically 20 to 30% too narrow, by our tests."], "caution": "Some of these results are doubtful; see the notes after them.", "values": {"filled_shells": {"Rb 4p": {"electrons_per_atom": 6.0, "centre_eV": -10.59, "lower_mark_eV": -10.9, "upper_mark_eV": -10.4}, "H 1s": {"electrons_per_atom": 1.7, "centre_eV": -0.79, "lower_mark_eV": -2.3, "upper_mark_eV": -0.1}}, "shares_within_0.3_eV_of_the_valence_band_top_percent": {"H 1s": 93, "the rest": 7}, "shares_within_0.3_eV_of_the_conduction_band_bottom_percent": {"H 1s": 5, "the rest": 95}, "shares_of_the_highest_filled_state_percent": {"H 1s": 95, "the rest": 5}, "shares_of_the_lowest_empty_state_percent": {"H 1s": 3, "the rest": 97}}, "structure": {"cell": {"a": 7.756, "c": 8.21}, "sites": [["Rb", "8g", 0.1703, 0.6703, 0.25], ["Mg", "2a", 0, 0, 0], ["H", "4e", 0, 0, 0.2383], ["H", "8h", 0.0839, 0.2593, 0]], "relaxed_in": "r²SCAN", "starting_structure": "a calculated one from the Alexandria database"}, "ground_state": {"method": "r²SCAN", "program": "our DFT code", "energy_above_hull_meV_per_atom": 53, "magnetic_order": "none"}, "notes_on_the_results": {"notes": ["The highest energy at which Rb 4p holds most of the states is −10.24 eV, and the next band begins 6.80 eV above that.", "The rest of the states lies in shells that aren't named, such as most elements' outer s, or in no orbital, as between the atoms. At the conduction-band bottom it is so large that the named shells are a poor description. Most metals' empty p shells aren't projected on, so their neighbours' counts and shares take in part of that weight."]}, "run_times": {"this_property": ["Our DFT code, r²SCAN single point with density of states (22 atoms, 48 k-points, 7×7×7 k-mesh for the density of states): 16 s on 16 vCPUs (Intel Xeon)."]}}